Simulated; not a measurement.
{"formula": "BeSO4", "space_group": "I-4", "property": "effective masses", "method": {"name": "r²SCAN without spin–orbit coupling or phonons, as the bare bands' conductivity masses, averaged over each edge's carriers at 300 K", "program": "The DFT code and BoltzTraP2 26.3.1", "known_error": "We have no test on bands as narrow as its holes', whose masses depend strongly on the functional, and whose real carriers often hop as small polarons, while in our tests the electrons' masses of 12 semiconductors were 8% off HSE06's."}, "notes": ["A carrier's mass is the harmonic mean over directions.", "The distance to the next band is the least at one k-point, among the states within 0.1 eV of the edge.", "Coordinates of k are in the reciprocal axes of the conventional cell.", "The remaining notes are on the crystal's structure and ground state.", "The gap in r²SCAN is typically 20 to 30% too narrow, by our tests."], "values": {"electron_mass_mₑ": 0.6, "electron_masses_by_direction_mₑ": {"in the ab plane": 0.6, "along c": 0.61}, "electron_density_of_states_mass_mₑ": 0.59, "effective_density_of_conduction_states_at_300_K_per_cm3": 1.2e+19, "conduction_bottom_at": "Γ", "distance_to_the_next_conduction_band_eV": 1.21, "hole_mass_mₑ": 9.3, "hole_masses_by_direction_mₑ": {"in the ab plane": 9.6, "along c": 8.8}, "hole_density_of_states_mass_mₑ": 21, "effective_density_of_valence_states_at_300_K_per_cm3": 2.4e+21, "valence_top_at": "zone-boundary point k = (0.5, 0, 0.5)", "distance_to_the_next_valence_band_eV": 0.0}, "structure": {"cell": {"a": 4.494, "c": 6.913}, "sites": [["Be", "2a", 0, 0, 0], ["S", "2c", 0, 0.5, 0.25], ["O", "8g", 0.1371, 0.2665, 0.13]], "relaxed_in": "r²SCAN", "starting_structure": "a measured one from the Crystallography Open Database"}, "ground_state": {"method": "r²SCAN", "program": "dft", "energy_above_hull_meV_per_atom": 0, "magnetic_order": "none"}, "run_times": {"this_property": ["r²SCAN single point with band energies, 5 runs (6 atoms, 5×5×5 k-mesh): from 5 s (bands at 105 k-points) to 9 s (bands at 302 k-points) on 4 vCPUs (AMD EPYC), summing to 34 s.", "BoltzTraP2, band interpolation and Boltzmann transport (6 atoms, 4 bands, 451 irreducible k-points): 9 s on 4 vCPUs (Intel Xeon).", "Together these used 2.9 vCPU-minutes."]}}